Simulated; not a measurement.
{"series": "Capture at the levels of B_Si–Cl_C in 4H-SiC", "what_changes": "the charge", "about": "These values are gathered from the members' own records, and the series may have further members that aren't given here. A pair of members is compared in the methods that have both. The methods disagree on it if two put it in opposite orders, each by more than any stated margin, and it's otherwise too close to tell if one is within that margin. Signs are counted likewise. A percentage is null where the mean size is within the margin. Agreement between methods doesn't show that they're right.", "quantities": [{"quantity": "the level above the valence band, in eV", "methods_and_checks": ["DFT, in supercells of 120 to 224 sites, with the screened hybrid HSE06, r²SCAN with 1/ε∞ of exact exchange (DD-r²SCAN), the middle-range hybrid HISS and plain r²SCAN. Each has its own band edges and its own curves, along the line between the two charges' minima. A small v is a vacancy. HSE06's levels passed their lab check, missing 55 measured ones, mostly in Si, Ge and GaN, by 0.13 eV on average (10% of the gap), while HISS's and r²SCAN's failed it. HSE06's differences within a host missed by 0.14 eV, nearly their own mean size, its only three in oxides were about 0.4 eV too shallow, and no gate oxide or silicon nitride was checked."], "members": [{"member": "(+2/+1)", "note": "It lies on the hexagonal site of C and the quasi-cubic site of Si. Its own record has further notes.", "HSE06": 2.27, "DD-r²SCAN": 2.35, "HISS": 2.63, "r²SCAN": 1.78}, {"member": "(+1/0)", "note": "It lies on the hexagonal site of C and the quasi-cubic site of Si.", "HSE06": 2.58, "DD-r²SCAN": 2.76, "HISS": 2.99, "r²SCAN": 2.16}, {"member": "(0/-1)", "note": "It lies on the hexagonal site of C and the quasi-cubic site of Si. Its own record has further notes.", "HSE06": 3.06, "DD-r²SCAN": 3.14, "HISS": 3.44, "r²SCAN": 2.57}], "agreement": {"margin": 0.03, "all methods": {"on_each_member's_sign": {"agree": 3, "disagree": 0}, "on_each_pair's_order": {"agree": 3, "disagree": 0}}, "DD-r²SCAN against HSE06": {"on_each_member's_sign": {"agree": 3, "disagree": 0}, "on_each_pair's_order": {"agree": 3, "disagree": 0}, "mean_difference": 0.113, "mean_absolute_difference_as_percent_of_the_mean_size": 4.3, "mean_absolute_difference_in_changes_between_members_as_percent_of_their_mean_size": 12.7}, "HISS against HSE06": {"on_each_member's_sign": {"agree": 3, "disagree": 0}, "on_each_pair's_order": {"agree": 3, "disagree": 0}, "mean_difference": 0.383, "mean_absolute_difference_as_percent_of_the_mean_size": 14.5, "mean_absolute_difference_in_changes_between_members_as_percent_of_their_mean_size": 6.3}, "r²SCAN against HSE06": {"on_each_member's_sign": {"agree": 3, "disagree": 0}, "on_each_pair's_order": {"agree": 3, "disagree": 0}, "mean_difference": -0.467, "mean_absolute_difference_as_percent_of_the_mean_size": 17.7, "mean_absolute_difference_in_changes_between_members_as_percent_of_their_mean_size": 8.9}}}, {"quantity": "the mean of the two charges' relaxation energies, in eV", "methods_and_checks": ["DFT, in supercells of 120 to 224 sites, with the screened hybrid HSE06, r²SCAN with 1/ε∞ of exact exchange (DD-r²SCAN), the middle-range hybrid HISS and plain r²SCAN. Each has its own band edges and its own curves, along the line between the two charges' minima. A small v is a vacancy. These missed their lab check: 20 in HSE06, mostly in GaN, were too large by 0.17 eV on average (53% of their mean), as an offset and not a factor, though changes within a host were good to 28%."], "members": [{"member": "(+2/+1)", "note": "It lies on the hexagonal site of C and the quasi-cubic site of Si. Its own record has further notes.", "HSE06": 0.5, "DD-r²SCAN": 0.62, "HISS": 0.64, "r²SCAN": 0.51}, {"member": "(+1/0)", "note": "It lies on the hexagonal site of C and the quasi-cubic site of Si.", "HSE06": 0.42, "DD-r²SCAN": 0.47, "HISS": 0.52, "r²SCAN": 0.38}, {"member": "(0/-1)", "note": "It lies on the hexagonal site of C and the quasi-cubic site of Si. Its own record has further notes. HSE06's, HISS's and r²SCAN's rest on an extended curve.", "HSE06": 0.61, "DD-r²SCAN": 0.7, "HISS": 0.74, "r²SCAN": 0.61}], "agreement": {"margin": 0.03, "all methods": {"on_each_member's_sign": {"agree": 3, "disagree": 0}, "on_each_pair's_order": {"agree": 3, "disagree": 0}}, "DD-r²SCAN against HSE06": {"on_each_member's_sign": {"agree": 3, "disagree": 0}, "on_each_pair's_order": {"agree": 3, "disagree": 0}, "mean_difference": 0.0867, "mean_absolute_difference_as_percent_of_the_mean_size": 17.0, "mean_absolute_difference_in_changes_between_members_as_percent_of_their_mean_size": 36.8}, "HISS against HSE06": {"on_each_member's_sign": {"agree": 3, "disagree": 0}, "on_each_pair's_order": {"agree": 3, "disagree": 0}, "mean_difference": 0.123, "mean_absolute_difference_as_percent_of_the_mean_size": 24.2, "mean_absolute_difference_in_changes_between_members_as_percent_of_their_mean_size": 21.1}, "r²SCAN against HSE06": {"on_each_member's_sign": {"agree": 3, "disagree": 0}, "on_each_pair's_order": {"agree": 3, "disagree": 0}, "mean_difference": -0.01, "mean_absolute_difference_as_percent_of_the_mean_size": 3.3, "mean_absolute_difference_in_changes_between_members_as_percent_of_their_mean_size": 26.3}}}, {"quantity": "the classical barrier to capturing an electron, in eV, where the level is in the gap and the curves give one under 2.5", "methods_and_checks": ["DFT, in supercells of 120 to 224 sites, with the screened hybrid HSE06, r²SCAN with 1/ε∞ of exact exchange (DD-r²SCAN), the middle-range hybrid HISS and plain r²SCAN. Each has its own band edges and its own curves, along the line between the two charges' minima. A small v is a vacancy. These missed their lab check: half of 16 in HSE06 were 0.12 to 2.3 eV where the measured activation energy is under 0.09, so a high one doesn't show that the real capture is slow."], "members": [{"member": "(+2/+1)", "note": "It lies on the hexagonal site of C and the quasi-cubic site of Si. Its own record has further notes. HSE06's is not found, as the level stops moving. In HSE06 the carrier moves to other atoms on the way to the conduction band, and the curves follow it."}, {"member": "(+1/0)", "note": "It lies on the hexagonal site of C and the quasi-cubic site of Si.", "HSE06": 0.07, "HISS": 0.07, "r²SCAN": 0.03}, {"member": "(0/-1)", "note": "It lies on the hexagonal site of C and the quasi-cubic site of Si. Its own record has further notes.", "DD-r²SCAN": 0.03, "HISS": 0.08}]}, {"quantity": "the classical barrier to capturing a hole, in eV, where the level is in the gap and the curves give one under 2.5", "methods_and_checks": ["DFT, in supercells of 120 to 224 sites, with the screened hybrid HSE06, r²SCAN with 1/ε∞ of exact exchange (DD-r²SCAN), the middle-range hybrid HISS and plain r²SCAN. Each has its own band edges and its own curves, along the line between the two charges' minima. A small v is a vacancy. These missed their lab check: half of 16 in HSE06 were 0.12 to 2.3 eV where the measured activation energy is under 0.09, so a high one doesn't show that the real capture is slow."], "members": [{"member": "(+2/+1)", "note": "It lies on the hexagonal site of C and the quasi-cubic site of Si. Its own record has further notes."}, {"member": "(+1/0)", "note": "It lies on the hexagonal site of C and the quasi-cubic site of Si. HSE06's, DD-r²SCAN's, HISS's and r²SCAN's rest on an extended curve."}, {"member": "(0/-1)", "note": "It lies on the hexagonal site of C and the quasi-cubic site of Si. Its own record has further notes. HSE06's is over 0.6."}]}]}